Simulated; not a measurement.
{"formula": "K2Te", "space_group": "Fm-3m", "property": "point defect", "of": {"defect": "interstitial K"}, "method": {"name": "r²SCAN+rVV10 supercell at one k-point, searched from several starting structures in PBEsol, corrected for its size, and set against HSE06's band edges", "program": "VASP 6.6.1, with our DFT code for the band edges and the permittivity, and pydefect 0.10.1 for the correction"}, "notes": ["Charges from +1 to −1 were calculated, in a supercell of 48 atoms whose images lie 14.1 Å apart. There, at one mean-value k-point, away from Γ, VASP relaxed six defect structures with PBEsol, and then, with r²SCAN+rVV10, the best at each charge that the defect held. A relaxation stops, often at its first step in the second functional, once it is predicted to gain under 4 meV more in the first or 8 meV in the second, and that gain is counted. One that runs out of steps may have up to 50 meV left. The size correction (after Kumagai and Oba) uses a static permittivity of 5.4.", "The remaining notes are on the crystal's structure and ground state.", "The gap in r²SCAN+rVV10 is typically 20 to 30% too narrow, by our tests.", "With spin–orbit coupling a gap in r²SCAN+rVV10 is usually too narrow, so it needn't be nearer the real one than the gap without."], "caution": "Some of these results are doubtful; see the notes after them.", "structure": {"cell": {"a": 8.12}, "sites": [["K", "8c", 0.25, 0.25, 0.25], ["Te", "4a", 0, 0, 0]], "relaxed_in": "r²SCAN+rVV10", "starting_structure": "a measured one from the Crystallography Open Database"}, "values": {"host_band_gap_eV": 2.99, "stable_charges": [1, 0], "transition_levels": [{"charges": "+1/0", "above_valence_band_eV": 2.85, "below_conduction_band_eV": 0.14, "kind": "shallow donor"}], "formation_energy_with_fermi_level_at_valence_band_top_eV": {"+1": -2.29, "0": 0.56}, "formation_energy_with_fermi_level_in_mid_gap_eV": -0.79, "growth_for_these_energies": {"favours_the_defect": "most", "chemical_potentials_from_elements_at_0_K_eV": {"K": 0.0}, "in_equilibrium_with": ["elemental K"]}, "opposite_growth": {"chemical_potentials_from_elements_at_0_K_eV": {"K": -1.43}, "in_equilibrium_with": ["solid K₅Te₃ from the Materials Project"], "adds_to_formation_energy_eV": 1.43}}, "ground_state": {"method": "r²SCAN+rVV10", "program": "our DFT code", "energy_above_hull_meV_per_atom": 0, "magnetic_order": "none"}, "notes_on_the_results": {"notes": ["Aligned by the mean electrostatic potential, HSE06's valence-band top lies 0.28 eV below r²SCAN+rVV10's, and its conduction-band bottom 0.20 eV above r²SCAN+rVV10's, whose gap is 2.52 eV with the supercell's settings. These values leave out spin–orbit coupling, which narrows the ground state's gap by 0.21 eV. Unless it is said below, a deep level stays put while those edges move, so its depth changes by that edge's shift.", "The level (+1/0) is shallow: no deeper state of its electron was found by a search that began in PBEsol, and a hydrogen-like model with a calculated band mass of 0.31 free-electron masses binds it by roughly 0.14 eV.", "At a charge of +1, it has 8 K at 3.69 Å and 6 Te at 3.87 to 3.93 Å.", "With the Fermi level less than 2.29 eV above the valence-band top its energy is below zero, so it would form until it had pushed the Fermi level back.", "Only the nearest neighbours are listed, so longer bonds may be left out. HSE06 often makes so wide a gap too narrow, by a few tenths of an eV or, in the widest, by over 2 eV, so levels may lie further from one edge or both than is given, and one just inside the true gap may be missed. The edges' error also passes into the formation energies of charged states, and of those with a shallow or localised carrier.", "Another form of this crystal is 1 meV per atom lower, so this one may be unstable to a distortion that this supercell can't hold."], "on_the_method": {"known_error": "This sort of defect wasn't checked systematically, but donors' levels deeper than 0.1 eV were 0.4 eV from measured ones on average, and anion vacancies' 0.6 eV; formation energies were 0.5 eV off for Schottky and Frenkel pairs, nearly all in halides, and a like calculation of neutral oxygen vacancies was 0.8 eV off."}}, "run_times": {"this_property": ["Our DFT code, r²SCAN single point, 2 runs (3 atoms): 4 s (4×4×4 k-mesh) and 4 s (7×7×7 k-mesh) on 4 vCPUs (AMD EPYC).", "Our DFT code, r²SCAN single point with band energies, 2 runs (3 atoms, 4×4×4 k-mesh): 3 s (bands at 12 k-points) and 4 s (bands at 33 k-points) on 4 vCPUs (AMD EPYC).", "Our DFT code, HSE06 single point with band energies (3 atoms, 4×4×4 k-mesh, bands at 1 k-point): 10 s on 16 vCPUs (AMD EPYC).", "Our DFT code, r²SCAN single point with band energies (3 atoms, 5×5×5 k-mesh, bands at 4 k-points): 5 s on 4 vCPUs (AMD EPYC).", "Our DFT code, r²SCAN DFPT Γ-point phonons, permittivity and Born charges with their ground state (3 atoms, 5×5×5 k-mesh, further k-points of its own for the field's response): 17 s on 4 vCPUs (AMD EPYC).", "pydefect, finite-size charge corrections, 6 runs: 2 s each on 4 vCPUs, summing to 12 s.", "Its runs, timed or not, include those on the perfect crystal, and any on an element, but not those behind its hull of competing phases."]}}